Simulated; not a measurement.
{"material": "amorphous SiO₂/largely crystalline HfO₂ with an oxide layer of Ba, at 3.6×10¹⁴ cations/cm²", "family": "thinner and thicker dipole layers between amorphous silica and largely crystalline hafnia", "design": {"dopant": "Ba", "codopant": null, "share": 50, "cations": 4}, "added_cations_1e14_per_cm2": {"Ba": 3.63}, "method": "Learned potentials made this structure. NEP89 quenched the two films, and PET-MAD relaxed them, and then, with every mass set to 25 u, melted the middle of the stack at 5000 K, held it at 3200 K for 4.5 ps, cooled it to 1400 K in 9 ps and then to 100 K, and relaxed it. r²SCAN at 500 eV (PAW, Γ point, dipole correction) then relaxed it for up to 12 steps, towards 0.12 eV/Å. Atoms tagged 0 stayed where the potentials put them, and those tagged 2 moved as one body. The undoped stacks' and crystalline oxides' values were calculated beforehand in the DFT code, with the same PAW files. A threshold shift is the vacuum step of a blank, which is the same stack with a layer of HfO₂, less this stack's. The blank's layer has as many cations as this one. What HSE06 adds to the blank is taken from a blank with eight. No cell was tested for whether bonds still join the silica to the hafnia.", "check_against_measurements": "At this dose the method failed its check. With La, Al and Y, mean shifts from the blank were 0.165 V off, where predicting no shift gives 0.166, though the three came out in the measured order. From the stack with no layer, which wasn't the check's zero, they were 0.05 V off. The measured values were interpolated or scaled from other doses, and the other elements and quantities are unchecked at this one. No measured shift was compared for Ba.", "limits": "There is no silicon channel, gate metal or fixed charge, and the layer was put at the interface by hand. The potentials have no explicit long-range electrostatics. PET-MAD's energies favour large dipoles more than r²SCAN's do, so it probably exaggerates differences between layers. The slab's free faces can set its gap. The melt's height is fixed by an assumed volume for each oxide, which the added thickness mostly repeats.", "note": "This is one small glass. Its step scatters from glass to glass by 0.6 to 1.2 V, depending on the layer, so only the mean of many is a prediction. A state's shares are as the DFT code divides it among the atoms, and another division would give other shares.", "zero_of_the_shifts": "The blank only adds HfO₂ to HfO₂, which should shift nothing, yet its vacuum step lies 0.21 ± 0.05 V from that of the stack with no layer, for an unknown cause. So the zero of these shifts is unsure by about that much, and those from the blank were mostly more negative than the measured ones.", "threshold_shift_of_all_cells_V": {"mean": -0.871, "standard_error": 0.087, "cells": 127, "mean_from_the_stack_with_no_layer": -0.658}, "r2SCAN": {"vacuum_step_hafnia_less_silica_eV": -0.904, "slab_gap_eV": 4.25, "highest_filled_state_shares": {"O": 0.93, "Si": 0.0, "Hf": 0.05, "Ba": 0.01}, "lowest_empty_state_shares": {"O": 0.4, "Si": 0.0, "Hf": 0.6, "Ba": 0.0}, "threshold_shift_V": -0.498, "largest_force_left_eV_per_angstrom": 0.1, "dopants": {"Ba": {"effective_coordination_number": 5.93, "oxygen_bond_angstrom": 2.725, "share_of_its_oxygens_on_Si": 0.48, "share_of_its_oxygens_on_Hf": 0.72}}, "Si_O_Si_bridges": 45, "oxygens_on_one_Si": 7, "O_O_bonds": 0}, "structure_from_the_learned_potentials": {"cell_angstrom": [10.5, 10.5, 28.0], "elements": "O O O Si O Si Si Si Si O O O Si O O Si O O Si O Si O O Si O Si O Si O Si O O O O O Si O O Si O Si O O O O O O Si O O O O O O O Si O Si Si Si Si O Si O O O O O Si O O O O Hf O Hf Hf O O O O O O O O O Hf Hf O O O Hf O Hf O O O O Hf O Hf O O O Hf O Hf Hf O O O O Hf Hf Hf O Hf Hf O Hf O O O Hf Hf Hf O O O Hf O Hf O O O O O O O O Hf O O O O O O O Ba Ba Ba Ba", "tags": "10100111100101111100001100001000111111010101001000010001111010110101010022122122122221112121112222212211211121221221111211112212122111212111122211111111", "positions_angstrom": [[0.87, 6.501, 17.058], [8.64, 5.703, 7.638], [2.184, 9.767, 9.274], [5.654, 4.928, 6.829], [6.681, 10.021, 8.938], [6.004, 0.993, 9.202], [1.668, 6.628, 14.288], [3.502, 6.316, 11.677], [1.791, 4.854, 9.439], [6.353, 4.644, 8.275], [8.553, 8.902, 7.52], [1.002, 3.927, 10.514], [1.719, 0.686, 8.619], [7.853, 1.156, 12.338], [9.025, 6.769, 11.82], [8.017, 10.108, 11.817], [4.562, 0.948, 9.941], [0.325, 2.023, 12.363], [2.967, 1.622, 6.05], [2.766, 3.223, 5.739], [8.082, 9.222, 9.017], [2.188, 3.916, 8.108], [8.003, 7.678, 9.581], [1.254, 2.433, 11.166], [8.873, 7.211, 5.491], [7.969, 4.474, 8.485], [9.904, 9.843, 5.479], [2.728, 4.519, 6.693], [4.599, 5.186, 12.38], [0.227, 0.651, 6.02], [0.451, 7.987, 6.861], [4.494, 1.259, 5.557], [6.927, 3.759, 12.293], [8.801, 9.989, 10.315], [8.472, 4.906, 9.948], [3.089, 8.414, 9.361], [1.124, 1.486, 9.846], [6.563, 6.122, 11.062], [8.563, 2.838, 6.097], [2.83, 2.131, 11.621], [8.208, 5.837, 6.068], [6.869, 2.017, 10.148], [2.876, 1.287, 7.644], [5.321, 1.766, 12.326], [8.455, 3.114, 7.711], [5.592, 3.574, 5.963], [2.314, 6.427, 12.798], [9.53, 8.482, 6.307], [0.432, 0.506, 7.636], [6.58, 5.996, 6.02], [1.726, 0.815, 5.358], [2.625, 7.639, 10.684], [4.114, 5.325, 6.954], [0.811, 6.047, 8.647], [7.326, 1.817, 5.682], [8.079, 6.392, 10.586], [3.954, 10.096, 11.989], [4.084, 1.17, 11.479], [4.973, 8.929, 11.318], [1.43, 6.865, 7.395], [6.772, 2.251, 11.774], [1.761, 5.754, 6.244], [6.218, 5.273, 12.404], [3.087, 5.352, 10.312], [8.563, 4.352, 5.412], [4.605, 7.605, 12.14], [5.712, 1.647, 7.796], [4.646, 8.734, 9.723], [5.797, 2.002, 6.225], [8.943, 9.341, 12.873], [2.737, 7.598, 8.025], [9.898, 2.016, 5.716], [7.818, 2.971, 20.829], [9.292, 9.97, 22.213], [1.326, 9.935, 17.075], [9.293, 2.97, 22.213], [1.454, 8.22, 21.11], [6.383, 8.25, 19.033], [0.088, 4.718, 22.581], [2.567, 6.47, 20.825], [7.044, 5.944, 13.649], [5.288, 6.472, 20.632], [8.146, 1.221, 22.642], [2.895, 4.72, 22.64], [7.816, 6.473, 20.829], [4.032, 8.657, 17.769], [5.214, 2.862, 18.436], [2.208, 8.059, 17.187], [0.087, 8.221, 22.584], [9.13, 8.109, 18.39], [5.287, 9.97, 20.632], [5.285, 9.973, 18.565], [6.326, 2.546, 16.862], [10.142, 6.379, 18.589], [0.041, 2.969, 20.625], [5.336, 1.22, 22.588], [2.57, 2.97, 20.825], [8.147, 8.222, 22.642], [4.041, 2.969, 22.215], [2.96, 0.806, 15.481], [6.705, 1.221, 21.117], [2.894, 1.221, 22.639], [0.191, 7.246, 13.94], [1.18, 8.218, 19.014], [6.706, 4.721, 21.115], [9.067, 2.486, 16.573], [5.22, 6.598, 18.428], [10.331, 9.938, 18.469], [0.038, 9.969, 20.626], [5.984, 4.742, 18.844], [0.039, 6.471, 20.626], [8.148, 4.723, 22.641], [7.736, 8.298, 16.714], [6.703, 8.222, 21.119], [1.457, 4.718, 21.11], [1.163, 1.238, 18.94], [2.109, 4.756, 17.003], [2.488, 1.397, 17.228], [7.284, 8.647, 14.776], [4.038, 9.97, 22.216], [6.31, 6.816, 16.849], [6.403, 10.065, 16.91], [1.159, 4.647, 18.921], [8.569, 7.4, 13.855], [1.455, 1.22, 21.109], [9.292, 6.471, 22.213], [3.407, 6.196, 17.669], [5.336, 4.719, 22.586], [3.563, 3.345, 17.404], [4.039, 6.469, 22.216], [5.291, 2.969, 20.631], [7.792, 1.149, 17.323], [2.494, 7.792, 15.165], [9.126, 4.699, 18.298], [2.894, 8.22, 22.638], [4.024, 1.052, 18.474], [0.087, 1.221, 22.581], [6.517, 1.209, 19.031], [9.036, 10.082, 16.779], [9.151, 1.194, 18.826], [10.218, 2.94, 18.393], [2.566, 9.97, 20.826], [7.816, 9.971, 20.829], [5.335, 8.22, 22.591], [1.091, 2.906, 16.841], [6.498, 9.448, 11.642], [8.828, 6.883, 15.799], [1.858, 5.211, 15.073], [0.485, 8.476, 11.522], [4.683, 9.468, 14.724], [0.093, 1.205, 14.638], [7.563, 4.621, 15.981]]}, "structure_after_r2SCAN": {"cell_angstrom": [10.5, 10.5, 28.0], "elements": "O O O Si O Si Si Si Si O O O Si O O Si O O Si O Si O O Si O Si O Si O Si O O O O O Si O O Si O Si O O O O O O Si O O O O O O O Si O Si Si Si Si O Si O O O O O Si O O O O Hf O Hf Hf O O O O O O O O O Hf Hf O O O Hf O Hf O O O O Hf O Hf O O O Hf O Hf Hf O O O O Hf Hf Hf O Hf Hf O Hf O O O Hf Hf Hf O O O Hf O Hf O O O O O O O O Hf O O O O O O O Ba Ba Ba Ba", "tags": "10100111100101111100001100001000111111010101001000010001111010110101010022122122122221112121112222212211211121221221111211112212122111212111122211111111", "positions_angstrom": [[0.181, 6.28, 16.871], [8.64, 5.703, 7.638], [2.157, 9.77, 9.275], [5.654, 4.928, 6.829], [6.681, 10.021, 8.938], [5.958, 0.966, 9.194], [1.292, 6.418, 14.196], [3.327, 6.308, 11.668], [1.753, 4.839, 9.421], [6.353, 4.644, 8.275], [8.553, 8.902, 7.52], [0.959, 3.942, 10.511], [1.719, 0.686, 8.619], [7.749, 1.11, 12.353], [8.678, 6.774, 11.845], [7.906, 10.045, 11.846], [4.514, 0.913, 9.932], [0.184, 1.998, 12.27], [2.967, 1.622, 6.05], [2.766, 3.223, 5.739], [8.082, 9.222, 9.017], [2.188, 3.916, 8.108], [7.891, 7.664, 9.541], [1.18, 2.431, 11.146], [8.873, 7.211, 5.491], [7.969, 4.474, 8.485], [9.904, 9.843, 5.479], [2.728, 4.519, 6.693], [4.382, 5.139, 12.358], [0.227, 0.651, 6.02], [0.451, 7.987, 6.861], [4.494, 1.259, 5.557], [6.77, 3.728, 12.226], [8.752, 9.926, 10.373], [8.396, 4.922, 9.963], [3.024, 8.404, 9.382], [1.11, 1.532, 9.796], [6.324, 6.044, 10.944], [8.563, 2.838, 6.097], [2.749, 2.102, 11.614], [8.208, 5.837, 6.068], [6.82, 1.976, 10.147], [2.876, 1.287, 7.644], [5.232, 1.718, 12.324], [8.455, 3.114, 7.711], [5.592, 3.574, 5.963], [2.065, 6.364, 12.738], [9.53, 8.482, 6.307], [0.432, 0.506, 7.636], [6.58, 5.996, 6.02], [1.726, 0.815, 5.358], [2.502, 7.647, 10.696], [4.114, 5.325, 6.954], [0.811, 6.047, 8.647], [7.326, 1.817, 5.682], [7.853, 6.38, 10.546], [3.86, 10.07, 11.977], [3.999, 1.138, 11.462], [4.875, 8.885, 11.351], [1.43, 6.865, 7.395], [6.672, 2.204, 11.757], [1.761, 5.754, 6.244], [5.992, 5.208, 12.306], [3.031, 5.384, 10.267], [8.563, 4.352, 5.412], [4.441, 7.576, 12.181], [5.712, 1.647, 7.796], [4.586, 8.678, 9.755], [5.797, 2.002, 6.225], [8.789, 9.304, 12.952], [2.737, 7.598, 8.025], [9.898, 2.016, 5.716], [6.975, 2.761, 20.668], [8.449, 9.76, 22.052], [0.602, 9.721, 16.943], [8.451, 2.76, 22.052], [0.612, 8.01, 20.949], [5.632, 8.052, 18.876], [-0.755, 4.508, 22.42], [1.725, 6.26, 20.665], [6.748, 5.865, 13.576], [4.446, 6.262, 20.471], [7.304, 1.011, 22.481], [2.053, 4.51, 22.479], [6.973, 6.263, 20.669], [3.306, 8.428, 17.654], [4.458, 2.652, 18.272], [1.488, 7.849, 17.077], [-0.756, 8.011, 22.423], [8.371, 7.942, 18.286], [4.445, 9.76, 20.471], [4.534, 9.772, 18.417], [5.564, 2.339, 16.697], [9.398, 6.202, 18.384], [-0.802, 2.759, 20.464], [4.493, 1.01, 22.428], [1.727, 2.76, 20.664], [7.304, 8.012, 22.481], [3.199, 2.759, 22.055], [2.204, 0.607, 15.33], [5.862, 1.011, 20.956], [2.052, 1.011, 22.478], [-0.189, 7.002, 13.88], [0.398, 7.99, 18.854], [5.864, 4.511, 20.955], [8.311, 2.328, 16.455], [4.484, 6.407, 18.26], [9.577, 9.76, 18.317], [-0.804, 9.759, 20.466], [5.225, 4.539, 18.661], [-0.804, 6.261, 20.466], [7.305, 4.513, 22.48], [7.036, 8.128, 16.616], [5.86, 8.012, 20.958], [0.614, 4.509, 20.949], [0.374, 1.042, 18.774], [1.402, 4.538, 16.876], [1.724, 1.192, 17.075], [6.811, 8.523, 14.65], [3.196, 9.76, 22.056], [5.561, 6.672, 16.656], [5.669, 9.857, 16.759], [0.371, 4.448, 18.762], [8.198, 7.302, 13.872], [0.613, 1.011, 20.948], [8.449, 6.261, 22.052], [2.662, 5.976, 17.588], [4.493, 4.51, 22.425], [2.813, 3.12, 17.266], [3.196, 6.259, 22.055], [4.448, 2.759, 20.47], [7.051, 0.968, 17.175], [2.027, 7.587, 15.11], [8.355, 4.528, 18.153], [2.051, 8.01, 22.477], [3.264, 0.829, 18.292], [-0.756, 1.011, 22.42], [5.74, 1.002, 18.867], [8.311, 9.913, 16.663], [8.366, 1.021, 18.697], [9.444, 2.765, 18.239], [1.724, 9.761, 20.665], [6.973, 9.761, 20.668], [4.492, 8.01, 22.43], [0.339, 2.718, 16.679], [6.408, 9.387, 11.633], [8.248, 6.721, 15.816], [1.424, 4.981, 14.923], [0.257, 8.234, 11.547], [4.061, 9.27, 14.673], [-0.48, 1.134, 14.452], [6.82, 4.466, 15.896]]}, "run_times": ["melt and quench of 2 cells with the learned potential PET-MAD, 64 runs (152 atoms): 2,449 to 5,325 s each on 4 vCPUs (AMD EPYC, Intel Xeon).", "r²SCAN relaxation, 127 runs (152 atoms): 85 to 1,193 s each on 16 vCPUs (AMD EPYC, Intel Xeon).", "HSE06 single point, 4 runs (152 atoms): 328 to 542 s each on 16 vCPUs (AMD EPYC)."]}